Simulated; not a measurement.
{"formula": "KIn2TiCl6", "space_group": "P-1", "property": "band gap", "method": {"name": "HSE06, without phonons or spin–orbit coupling", "program": "dft", "known_error": "In our tests on 44 magnetic insulators of 3d metals, HSE06 missed the measured gap, mostly an edge of absorption, by 0.7 eV on average, and was usually too wide."}, "notes": ["The least direct gap is taken within one spin.", "HSE06 can hold up moments and open a false gap in a compound that is really a metal, as many with one d electron or a mixed valence are.", "HSE06 with spin–orbit coupling isn't set up here for magnets.", "Spin–orbit coupling, which is left out, may change this gap.", "Coordinates of k are in the reciprocal axes of the conventional cell.", "The remaining notes are on the crystal's structure and ground state.", "r²SCAN+U+rVV10 can choose the wrong magnetic order, or give one to a crystal that really has none.", "A U can give moments to a compound with one d electron that really has none, as it does the metal SrVO₃, and VO₂, whose ions really pair.", "With a U, an order of the d orbitals can distort a crystal far more than it really does."], "caution": "The crystal's structure or ground state is in some doubt; see the notes after the results.", "values": {"band_gap_eV": 2.36, "gap_type": "indirect", "valence_top_at": "zone-boundary point k = (0.5, 0.5, 0.5)", "conduction_bottom_at": "Γ", "least_direct_gap_eV": 2.61, "least_direct_gap_at": "zone-boundary point k = (0.5, 0.5, 0.5)", "band_gap_with_spin_orbit_eV": null, "sizes_of_the_largest_moments_within_atomic_spheres_μB": {"Ti": 0.82}}, "structure": {"cell": {"a": 6.939, "b": 6.978, "c": 6.992, "alpha": 68.94, "beta": 68.62, "gamma": 69.42}, "sites": [["K", "1a", 0, 0, 0], ["In", "2i", 0.2574, 0.2785, 0.2515], ["Ti", "1h", 0.5, 0.5, 0.5], ["Cl", "2i", 0.1829, 0.674, 0.3641], ["Cl", "2i", 0.3173, 0.6351, 0.8173], ["Cl", "2i", 0.3692, 0.1882, 0.6781]], "relaxed_in": "r²SCAN+U+rVV10 (U = 1.4 eV on Ti)", "starting_structure": "a calculated one from the Alexandria database"}, "ground_state": {"method": "r²SCAN+U+rVV10", "program": "dft", "energy_above_hull_meV_per_atom": 14, "band_gap_eV": 1.46, "magnetic_order": "ferromagnetic", "kind_of_order_is_decided_in_this_method": false}, "notes_on_the_results": {"notes": ["Both edges belong to the majority spin.", "The remaining notes are on the crystal's structure and ground state.", "The crystal's relaxation moved far from the starting structure.", "The crystal's relaxation began in space group R3 with 10 atoms in the primitive cell, and didn't keep that symmetry.", "The magnetic order is undecided, since the lowest states are too close to rank with confidence.", "The gap depends on the order: in r²SCAN+U+rVV10 and on the same k-points, another state, with opposed spins and no net moment, has a gap that is 0.29 eV wider."]}, "run_times": {"this_property": ["HSE06 single point with band energies (10 atoms, 3×3×3 k-mesh, bands at 7 k-points, spin-polarised): 82 s on 16 vCPUs (Intel Xeon)."]}}